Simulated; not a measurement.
{"formula": "UPuRuPd", "space_group": "F-43m", "property": "Mössbauer parameters", "of": {"nucleus": "99Ru"}, "method": {"name": "r²SCAN", "program": "dft", "known_error": "In our tests its isomer shifts missed 11 measured ones by 0.06 mm/s on average, of a range of 1.9."}, "notes": ["The parameters are for atoms at rest. Velocities are for the γ ray of 89.4 keV. The coupling is eQVzz, for the excited level's tabulated quadrupole moment Q of +231 mb (Stone, IAEA, INDC(NDS)-0833, 2021).", "The hyperfine field rests on the calculated magnetic order, leaves out its orbital and dipolar parts, which can be as large, and isn't given as a value. In our tests on two oxides, with parallel spins, it was 0.9 and 2.9 times the measured one.", "The isomer shift is against Ru metal, from the density at the nucleus by a straight line that is fitted to the measured shifts of 11 sites. Four of those are complex ions, which we calculated in salts of our own choice. We haven't compared this nucleus's calculated couplings with measured ones.", "Spin–orbit coupling is left out, which can move the gradients at and beside U and Pu. In our tests it moved some heavy elements' by next to nothing, and Bi's in Bi₂Se₃ by over half.", "The gradients are those of the magnetic state, whose order, uneven filling of the orbitals or slight distortion can give a site a gradient or an asymmetry that the structure's symmetry forbids.", "The remaining notes are on the crystal's structure and ground state.", "A partly filled 5f shell has several states in r²SCAN, and a calculation can end in one that is up to 0.1 eV per atom above the lowest, with another gap and another ranking of the magnetic orders. In our tests, r²SCAN's volumes for metals with moments on plutonium ran from 6% too small to 10% too large.", "The ground state's moments on plutonium are the spins alone, without the orbital moments that spin–orbit coupling brings. The real moments on plutonium, and their order, may be quite different, and in many such metals they vanish.", "r²SCAN can give a metal moments that are too large, or that the real one lacks, and can choose the wrong order."], "caution": "The crystal's structure or ground state is in some doubt; see the notes after the results.", "values": {"sites": {"Ru": {"isomer_shift_mm_per_s": -0.12, "quadrupole_coupling_mm_per_s": 0.01, "Vzz_1e21_V_per_m2": 0.143, "asymmetry": 0, "Vzz_axis": "along ⟨100⟩", "contact_hyperfine_field_T": null}}}, "structure": {"cell": {"a": 6.523}, "sites": [["U", "4a", 0, 0, 0], ["Pu", "4c", 0.25, 0.25, 0.25], ["Ru", "4d", 0.75, 0.75, 0.75], ["Pd", "4b", 0.5, 0.5, 0.5]], "relaxed_in": "r²SCAN", "starting_structure": "a calculated one from the Open Quantum Materials Database"}, "ground_state": {"method": "r²SCAN", "program": "dft", "energy_above_hull_meV_per_atom": 97, "magnetic_order": "antiferromagnetic"}, "notes_on_the_results": {"notes": ["At Ru the calculation gives a contact hyperfine field of size 10.6 T.", "By Löwdin's projections, Ru's d orbitals hold 7.18 electrons, and dxy + dx²−y² − (dxz + dyz)/2 − dz² is −0.01, with z along the axis of Vzz. These counts move charge from anions to cations, so they compare only between sites with like neighbours, and to about 0.03 electron. A positive imbalance makes Vzz more positive, but uneven p orbitals, which aren't counted, often outweigh it.", "The structure's symmetry would allow no gradient at Ru, but the magnetic order, or a distortion too slight to be shown, breaks that symmetry.", "The remaining notes are on the crystal's structure and ground state.", "DFT can miss strong correlation in the 5f bands of uranium and plutonium, so the real states at the Fermi level may be quite different.", "Spin–orbit coupling takes the ground state's density of states at the Fermi level from 0.48 to 0.57 per eV per atom."]}, "run_times": {"this_property": ["r²SCAN single point with electric field gradients, 2 runs (8 atoms, spin-polarised): 2.1 min (1,372 k-points) and 2.8 min (2,916 k-points) on 16 vCPUs (Intel Xeon).", "r²SCAN single point (8 atoms, 640 k-points, spin-polarised): 2.1 min on 4 vCPUs (Intel Xeon).", "Together these used 88 vCPU-minutes."]}}